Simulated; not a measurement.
{"formula": "Li2SrNb2O7", "space_group": "Cmcm", "property": "band gap", "method": {"name": "HSE06, without phonons or spin–orbit coupling, but for the values that name the coupling", "program": "dft", "known_error": "In our tests on 25 oxides of early transition metals to which it gave 2 to 4 eV, HSE06 missed the measured gap, mostly an edge of absorption, by 0.4 eV on average, and was usually too wide."}, "notes": ["Coordinates of k are in the reciprocal axes of the conventional cell."], "structure": {"cell": {"a": 17.985, "b": 5.601, "c": 5.588}, "sites": [["Li", "8e", 0.2383, 0, 0], ["Sr", "4c", 0, 0.2445, 0.25], ["Nb", "8g", 0.1161, 0.7457, 0.25], ["O", "4c", 0, 0.7951, 0.25], ["O", "8e", 0.1168, 0, 0], ["O", "8e", 0.4046, 0, 0], ["O", "8g", 0.219, 0.7184, 0.25]], "relaxed_in": "r²SCAN", "starting_structure": "a measured one from the Crystallography Open Database"}, "values": {"band_gap_eV": 3.18, "gap_type": "direct", "valence_top_at": "zone-boundary point k = (1, 0, 0)", "conduction_bottom_at": "zone-boundary point k = (1, 0, 0)", "least_direct_gap_eV": 3.18, "band_gap_with_spin_orbit_eV": 3.18}, "ground_state": {"method": "r²SCAN", "program": "dft", "energy_above_hull_meV_per_atom": 6, "band_gap_eV": 2.24, "magnetic_order": "none"}, "notes_on_the_results": {"notes": ["The conduction bands are as low at Γ, to within 0.01 eV.", "Spin–orbit coupling doesn't change the gap in r²SCAN on this structure, and so is taken not to change HSE06's."]}, "run_times": {"this_property": ["HSE06 single point with band energies (24 atoms, 36 k-points, bands at 4 k-points): 33 s on 16 vCPUs (AMD EPYC).", "r²SCAN+SOC single point with band energies (24 atoms, 36 k-points, with a search for the band edges over many further k-points): 17 s on 16 vCPUs (AMD EPYC).", "Together these used 13 vCPU-minutes.", "Of these, the runs added for a study of the band edges with spin–orbit coupling (methods run: r²SCAN+SOC) used 4.5 vCPU-minutes.", "A calculation may also rest on runs that weren't added for it."]}}